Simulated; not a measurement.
{"step": "CH2ICH* → CH2CH* + I*", "face": "W(110)", "about": "Part of a network of reactions for the thermal atomic layer deposition of W on itself. The slab was cut from the crystal at rev-vdW-DF2's lattice (a = 3.172 Å), and is 6.7 Å thick, with its lowest 50% of atoms held. In rev-vdW-DF2's tests of this slab with Cl, CO and an adatom, a finer k-mesh than the energies' moved an energy of adsorption by up to 0.04 eV (2.1%), a wider cell (where the site was the same) by 0.010 eV (0.5%), and more held layers by 0.02 eV (0.8%), where the percentages are of those energies' mean size.", "method": "Plane-wave PAW DFT in our DFT code. rev-vdW-DF2 made the structures and vibrations, from starts that learned potentials proposed, and r²SCAN+rVV10, optB88-vdW and RPBE are single points on those structures. optB88-vdW is close kin to rev-vdW-DF2, so their agreement shows little, and RPBE has no dispersion, so it binds large fragments too weakly. A star marks what is adsorbed. Each fragment is alone in its cell on a clean face, where a film that grows is crowded and rough. Energies are electronic, with no zero-point energy unless they say so. The slab is W64, with its lowest 32 atoms held, in a cell of 1.14 nm² by 25 Å, with a dipole correction. Its k-mesh is 3×3 for structures and 3×3 for energies, which are extrapolated from a Gaussian smearing of 0.2 eV. Each energy had a search for lower electronic states. rev-vdW-DF2's also tested for a magnet, and the other methods have spin only where it found one. Wavenumbers are with the slab held still, so by the reduced mass the stretch of a bond to one of its atoms is too low, by up to about half where that atom is much the lighter. Reactants and products are each at their lowest found, and apart, from runs that aren't among those timed here. Atoms count as bonded within 1.22 times the sum of their covalent radii plus 0.1 Å, and hollows of different stacking aren't told apart.", "search": "The learned potential PET-MAD began 18 scans and 40 guesses with the bonds half made, and refined the lowest, which it also tried at 24 other places. Another learned potential climbed from 32 copies of the lowest tops. DFT tried 5 of the lowest paths, and a lower one may exist. Moves between sites and conformers are taken to be faster than the step. One calculator jumped between all these structures, which is the likely cause of any warning on its trajectory's energy.", "known_errors": ["Against 15 barriers of small molecules on Ru, Rh, Ir and NiAl, derived from measurements (three are those of functionals that match molecular beams, one of them RPBE), the mean absolute error was 0.41 eV (46% of the mean size) in rev-vdW-DF2, 0.50 (55%) in r²SCAN+rVV10, 0.35 (39%) in optB88-vdW and 0.16 (18%) in RPBE. On average rev-vdW-DF2 put the 7 from the gas 0.56 eV (77%) too low, the 5 splittings on the surface 0.29 eV (31%) too low and the 3 recombinations 0.28 eV (22%) too high. In rev-vdW-DF2, 29 differences between them of over 0.2 eV (0.87 on average) were 58% off, and 86% had the right sign. So rev-vdW-DF2 missed our pass mark (0.2 eV and 25%, with differences under 50% off and 85% right in sign). RPBE met it. Trends between faces are barely tested. No measured case had a halogen, a precursor or a large ligand, or was on Mo or a silicide.", "A random 162 steps were searched again on PET-MAD alone, about three times as hard and from another seed. In rev-vdW-DF2 its top was over 0.1 eV lower (about 14% of a typical barrier) in 24, and that much higher in 11. Only 10 of the lower ones were converged saddles that lead to the products, and those were at most 0.5 eV lower.", "As a test of the program alone, VASP made r²SCAN+rVV10 single points on the same structures for 1099 steps of smaller fragments without spin. Its barriers differed from our DFT code's by a mean 0.004 eV (0.6% of their mean size), and by at most 0.03."], "outcome": "The top is a saddle that was converged on DFT's forces, with a negative curvature along its mode. DFT relaxations from its two sides gave the structures before and after it. Those could stop at 0.05 eV/Å, so either may be a shelf and no true minimum. The saddle's mode hardly changes the reacting C–I distance, so it's mainly another motion, such as a turn, a slide or an approach to the slab.", "top_above_the_reactants_eV": {"rev-vdW-DF2": 0.01, "r²SCAN+rVV10": 0.01, "optB88-vdW": 0.02, "RPBE": 0.02, "range": "0.01 eV, of values near zero (0.01 eV without RPBE)"}, "reaction_energy_eV": {"rev-vdW-DF2": -2.48, "r²SCAN+rVV10": -2.8, "optB88-vdW": -2.38, "RPBE": -2.36, "range": "0.44 eV, 18% of their mean size (0.42 eV without RPBE)", "signs": "agree"}, "rates": {"about": "By transition-state theory, at kT/h over the highest in free energy of the top and the two sides, with no tunnelling, diffusion or count of equivalent paths. Where two fragments meet, a constant is per site, and is to be multiplied by both coverages. The adsorbate's atoms vibrate harmonically on a rigid slab, with imaginary modes and those under 50 cm⁻¹ raised to that, which understates the entropy of what is loosely bound.", "°C": [200, 300, 400], "forward": {"rev-vdW-DF2_zero_point_change_to_the_top_eV": -0.01, "rev-vdW-DF2_prefactor_over_the_top_at_300_°C_per_s": "1.5e+12", "log10_rate_constant_per_s": {"rev-vdW-DF2": [12.1, 12.1, 12.1], "r²SCAN+rVV10": [12.1, 12.2, 12.2], "optB88-vdW": [12.0, 12.1, 12.1], "RPBE": [12.0, 12.0, 12.0], "range": [0.1, 0.2, 0.2], "range_without_RPBE": [0.1, 0.1, 0.1]}}, "backward": {"rev-vdW-DF2_zero_point_change_to_the_top_eV": 0.01, "rev-vdW-DF2_prefactor_over_the_top_at_300_°C_per_s": "3.0e+12", "log10_rate_constant_per_s": {"rev-vdW-DF2": [-14.2, -9.5, -6.3], "r²SCAN+rVV10": [-17.6, -12.4, -8.7], "optB88-vdW": [-13.2, -8.8, -5.6], "RPBE": [-13.1, -8.6, -5.5], "range": [4.5, 3.8, 3.2], "range_without_RPBE": [4.4, 3.6, 3.1]}}}, "in_rev-vdW-DF2": {"apart": {"CH2ICH*": "C to 3 W; H to 1 W; I to 1 W", "CH2CH*": "C to 3 W; C to 2 W; H to 1 W", "I*": "I to 3 W"}, "along_the_path": {"before": {"eV_against_the_top_on_the_structures_mesh": -0.01, "parting_C3–I6_Å": 2.24, "bonded": "C to 3 W; H to 1 W; I to 1 W"}, "top": {"eV_against_the_top_on_the_structures_mesh": 0.0, "parting_C3–I6_Å": 2.26, "bonded": "C to 3 W; H to 1 W; I to 1 W"}, "after": {"eV_against_the_top_on_the_structures_mesh": -1.79, "parting_C3–I6_Å": 3.48, "bonded": "C to 3 W; H to 1 W; C to 1 W; I to 3 W"}}, "at_the_top": {"bonds_to_the_slab_Å": {"C1–W(s)": [2.23, 2.23, 2.27], "H2–W(s)": [1.91], "I6–W(s)": [2.78]}, "own_bonds_Å": {"C1–H2": 1.2, "C1–C3": 1.5, "C3–H4": 1.1, "C3–H5": 1.1, "C3–I6": 2.26}, "bader_charge_e": -0.82, "bader_charges_e": {"C1": -0.76, "H2": -0.05, "C3": -0.1, "H4": 0.05, "H5": 0.05, "I6": -0.01}, "work_function_eV": {"clean": 5.02, "with_it": 4.4}, "d_band_centre_of_the_bonded_atoms_when_clean_eV": 0.0, "largest_move_of_a_slab_atom_Å": 0.09, "wavenumbers_cm-1": "22i 74 105 127 254 321 374 481 555 727 1016 1039 1082 1393 1470 1981 2945 3013", "structure_Å": "C1 0.00 0.00 1.51; H2 -0.92 0.68 1.87; C3 0.40 -0.35 2.91; H4 0.93 0.44 3.46; H5 -0.40 -0.79 3.52; I6 1.94 -2.00 2.79; W(s) -0.42 -1.68 0.05; W(s) -1.38 0.94 0.03; W(s) 1.43 0.90 0.05; W(s) 2.40 -1.75 0.06"}}, "run_times": ["a search for a fragment's poses with the learned potential PET-MAD (70 atoms): 395 s on 16 vCPUs (AMD EPYC).", "a search for a step's saddles with the learned potential PET-MAD (70 atoms): 1,100 s on 16 vCPUs (AMD EPYC).", "rev-vdW-DF2 search for a saddle and its ends in our DFT code, with the learned potential PET-MAD choosing the steps, 3 runs (70 atoms): 1,115 to 13,514 s each on 16 vCPUs (AMD EPYC, Intel Xeon).", "rev-vdW-DF2 relaxation of a slab in our DFT code (64 atoms): 78 s on 16 vCPUs (Intel Xeon).", "rev-vdW-DF2 single point on a slab in our DFT code, with a search for lower electronic states, 3 runs (64 to 70 atoms): 122 to 591 s each on 16 vCPUs (AMD EPYC, Intel Xeon).", "r²SCAN+rVV10 single point on a slab in our DFT code, with a search for lower electronic states, 2 runs (64 to 70 atoms): 151 to 178 s each on 16 vCPUs (AMD EPYC).", "optB88-vdW single point on a slab in our DFT code, with a search for lower electronic states, 2 runs (64 to 70 atoms): 45 to 75 s each on 16 vCPUs (AMD EPYC, Intel Xeon).", "RPBE single point on a slab in our DFT code, with a search for lower electronic states, 2 runs (64 to 70 atoms): 29 to 60 s each on 16 vCPUs (AMD EPYC).", "searches for saddles and their ends with a learned potential, and not DFT (70 atoms): 40 s on one shared H100.", "rev-vdW-DF2 relaxation of a held top in our DFT code, with the learned potential PET-MAD choosing the steps (70 atoms): 130 s on 16 vCPUs (AMD EPYC).", "rev-vdW-DF2 force constants of an adsorbate by finite differences in our DFT code (70 atoms): 1,134 s on 16 vCPUs (AMD EPYC)."]}